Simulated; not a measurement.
{"material": "HfB₂ on β-Ga₂O₃(001)", "family": "contacts to zinc oxide and gallium oxide", "design": {"semiconductor": "beta-Ga2O3", "face": "(001)", "contact": "HfB2"}, "name": "HfB₂ on β-Ga₂O₃(001)", "semiconductor": "beta-Ga2O3", "semiconductor_face": "(001)", "contact": "HfB2", "contact_structure": "AlB₂ type", "contact_space_group": "P6/mmm", "spin": "none, so any magnetic order is left out", "terminating_element": null, "segregated_element": null, "method": "Periodic cells of alternating semiconductor and contact, each with two interfaces and its own orientation of the contact, which takes the strain. The learned potential PET-MAD chose each cell's endings and arrangement. The DFT code then relaxed all but the semiconductor's middle in r²SCAN (PAW, 480 eV). A barrier joins r²SCAN's Fermi level to the bulk's HSE06 band edges through the electrostatic potential in that middle. It and the interface energy are means of the cell's two interfaces. The interface energy is against the bulk semiconductor and the strained contact, whose strain energy is the learned potential's, at the chemical potentials given, which are in the middle of any range that is left free, and against the pure element for any added atoms. That with no reservoir has each cell at the potentials that favour it least, of those that the two crystals allow. A relaxation has settled once its forces are under 0.12 eV/Å and the next step promises under 0.03 eV, or once they are under 0.35 eV/Å and two steps have gained under 0.03 eV.", "check_against_measurements": {"summary": "This method failed its comparison with measurements on such contacts. Against published electron barriers of 28 contacts on ZnO and β-Ga₂O₃, it was 0.57 eV off (root mean square), and 0.28 eV too low on average. The difference between two contacts was 0.75 eV off, which is worse than the 0.25 eV of predicting none, as it makes barriers vary with the metal far more than measured ones do. Compounds and interface energies are unchecked. That comparison came before the search was made to favour stoichiometric faces, and a rerun of most of its cases was still worse than predicting none. The calculated gaps of ZnO and β-Ga₂O₃ are only 2.50 and 4.19 eV, against a measured 3.35 (as quoted in Allen's thesis, University of Canterbury, 2008) and 4.88 (as quoted by Mock et al., Physical Review B 96, 245205, 2017), so hole barriers are probably too low. So these values are this method's, and aren't known to be a real contact's.", "properties": {}}, "notes": ["with one cell, the barrier is that of the arrangement found, and another search could give a different one", "every interface is clean and at 0 K; the search lets the outer 3 to 4 Å of each crystal mix, which for a reactive metal can take up most or all of the contact, as that may be only 11 Å thick", "the search is short and can miss the lowest arrangement, and the barriers have no image lowering or band bending", "the k-mesh is shifted to leave out the zone's centre, so states at a band's very edge aren't sampled; a negative barrier means that the Fermi level lies in the band, and its size is rough", "in choosing the cells, any more or less O than a stoichiometric face has was priced at whichever end of the semiconductor's range of chemical potentials favours it least"], "caution": "Some of these results are doubtful; see the notes after them.", "electron_barrier_eV": 0.45, "hole_barrier_eV": 3.74, "hse06_band_gap_eV": 4.19, "interface_energy_J_per_m2": 0.11, "interface_energy_with_no_reservoir_J_per_m2": 3.0, "values_are": "means over the cells", "cells_without_a_result": 0, "barrier_standard_error_eV": 0.27, "barrier_standard_error_is": "from the 0.27 eV by which such a contact's cells usually scatter", "chemical_potentials_against_the_elements_eV": {"Ga": -2.61, "O": -1.74, "Hf": -1.6, "B": -0.8}, "cells": [{"contact_face": "(10-10)", "contact_strains_percent": [0.8, -3.3], "area_angstrom2": 74.5, "formula": "B70Ga64Hf42O105", "electron_barrier_eV": 0.45, "hole_barrier_eV": 3.74, "interface_energy_J_per_m2": 0.11, "k_mesh": [4, 4, 1], "largest_force_eV_per_angstrom": 0.041, "relaxation_settled": true, "thickest_mixed_layer_angstrom": 0.0, "contact_atoms": 112, "contact_atoms_over_3.6_angstrom_from_the_semiconductors": 79, "structure_from_the_learned_potential": {"lattice_angstrom": [[4.557, 6.128, 0.0], [-7.596, 6.128, 0.0], [-1.615, -0.165, 39.651]], "species": ["Hf", "Hf", "Hf", "Hf", "Hf", "Hf", "Hf", "B", "B", "B", "B", "B", "B", "B", "B", "B", "B", "B", "B", "B", "B", "Hf", "Hf", "Hf", "Hf", "Hf", "Hf", "Hf", "O", "O", "O", "O", "O", "O", "O", "O", "O", "Ga", "Ga", "Ga", "Ga", "O", "O", "Ga", "Ga", "Ga", "O", "Ga", "O", "O", "O", "O", "O", "O", "O", "O", "Ga", "Ga", "Ga", "Ga", "O", "O", "O", "O", "Ga", "Ga", "Ga", "Ga", "O", "O", "O", "O", "O", "O", "O", "O", "Ga", "Ga", "Ga", "Ga", "O", "O", "O", "O", "Ga", "Ga", "Ga", "Ga", "O", "O", "O", "O", "O", "O", "O", "O", "Ga", "Ga", "Ga", "Ga", "O", "O", "O", "O", "Ga", "Ga", "Ga", "Ga", "O", "O", "O", "O", "O", "O", "O", "O", "Ga", "Ga", "Ga", "Ga", "O", "O", "O", "O", "Ga", "Ga", "Ga", "Ga", "O", "O", "O", "O", "O", "O", "O", "O", "Ga", "Ga", "Ga", "Ga", "O", "O", "O", "O", "Ga", "Ga", "Ga", "Ga", "O", "O", "O", "O", "O", "O", "O", "O", "Ga", "Ga", "Ga", "Ga", "O", "O", "O", "O", "Ga", "Ga", "Ga", "Ga", "O", "O", "O", "O", "O", "O", "O", "O", "Ga", "Ga", "O", "Ga", "Ga", "O", "O", "Ga", "Ga", "Ga", "Ga", "O", "O", "O", "O", "O", "O", "O", "O", "O", "O", "Hf", "Hf", "Hf", "Hf", "Hf", "Hf", "Hf", "B", "B", "B", "B", "B", "B", "B", "B", "B", "B", "B", "B", "B", "B", "Hf", "Hf", "Hf", "Hf", "Hf", "Hf", "Hf", "B", "B", "B", "B", "B", "B", "B", "B", "B", "B", "B", "B", "B", "B", "Hf", "Hf", "Hf", "Hf", "Hf", "Hf", "Hf", "B", "B", "B", "B", "B", "B", "B", "B", "B", "B", "B", "B", "B", "B", "Hf", "Hf", "Hf", "Hf", "Hf", "Hf", "Hf", "B", "B", "B", "B", "B", "B", "B", "B", "B", "B", "B", "B", "B", "B"], "cartesian_positions_angstrom": [[3.497, 5.438, -15.776], [-5.611, 7.171, -15.743], [-2.585, 8.916, -15.738], [0.465, 3.695, -15.717], [1.975, 8.062, -15.712], [-4.091, 4.553, -15.71], [-1.057, 6.315, -15.669], [-0.287, 1.475, -14.856], [-1.813, 11.125, -14.852], [-4.875, 9.368, -14.837], [-3.354, 6.731, -14.785], [-1.79, 4.12, -14.779], [1.211, 5.89, -14.781], [-0.311, 8.49, -14.745], [-1.093, 9.811, -14.034], [2.019, 4.604, -14.007], [-0.999, 2.763, -13.976], [-7.133, 6.299, -13.957], [-2.582, 5.443, -13.927], [-4.14, 8.03, -13.925], [0.47, 7.206, -13.846], [-3.342, 10.259, -13.135], [1.217, 2.357, -13.05], [-3.22, 3.319, -12.936], [2.788, 6.706, -12.934], [-4.908, 5.79, -12.792], [-2.06, 7.597, -12.758], [-0.251, 4.984, -12.714], [-1.718, 3.993, -11.633], [1.089, 3.716, -11.591], [-2.651, 9.353, -11.58], [-4.448, 4.166, -11.549], [-2.973, 6.632, -10.983], [-5.947, 6.444, -10.97], [3.058, 6.236, -10.953], [-0.051, 6.109, -10.844], [1.492, 8.347, -10.066], [-1.546, 3.253, -9.988], [0.033, 9.459, -9.94], [1.446, 3.244, -9.88], [-2.961, 9.251, -9.802], [-0.071, 2.224, -9.772], [-4.592, 8.48, -9.761], [0.038, 0.345, -9.696], [1.478, 6.474, -9.621], [-1.501, 6.466, -9.611], [-1.365, 8.375, -9.631], [-4.519, 6.588, -9.607], [-2.977, 10.835, -8.895], [-4.518, 4.765, -8.821], [-1.567, 4.672, -8.822], [1.52, 4.693, -8.805], [3.014, 6.707, -8.205], [-6.067, 6.747, -8.181], [-3.025, 6.769, -8.18], [0.019, 6.69, -8.143], [-3.04, 4.885, -7.391], [-6.066, 4.921, -7.378], [3.032, 4.903, -7.379], [-0.002, 4.879, -7.356], [-3.048, 2.924, -7.253], [-0.001, 2.948, -7.155], [-4.547, 9.096, -7.138], [-1.521, 9.114, -7.105], [-1.525, 1.918, -6.85], [-0.009, 8.059, -6.832], [-6.072, 8.07, -6.818], [-3.031, 8.077, -6.799], [-3.04, 11.38, -6.272], [-4.545, 5.247, -6.26], [1.521, 5.236, -6.253], [-1.532, 5.227, -6.264], [0.001, 7.619, -5.063], [-1.524, 1.498, -5.074], [-3.038, 7.602, -5.049], [-6.075, 7.611, -5.058], [-3.038, 10.878, -4.484], [-4.557, 4.751, -4.484], [1.519, 4.751, -4.484], [-1.519, 4.751, -4.484], [0.0, 3.757, -4.196], [-4.557, 9.885, -4.196], [-3.038, 3.757, -4.196], [-1.519, 9.885, -4.196], [0.0, 1.848, -3.866], [-4.557, 7.976, -3.866], [1.519, 7.976, -3.866], [-1.519, 7.976, -3.866], [-3.038, 12.213, -3.178], [-4.557, 6.085, -3.178], [1.519, 6.085, -3.178], [-1.519, 6.085, -3.178], [0.0, 8.141, -2.462], [-1.519, 2.013, -2.462], [-3.038, 8.141, -2.462], [-6.076, 8.141, -2.462], [0.0, 6.251, -1.775], [3.038, 6.251, -1.775], [-3.038, 6.251, -1.775], [-6.076, 6.251, -1.775], [0.0, 4.341, -1.445], [3.038, 4.341, -1.445], [-3.038, 4.341, -1.445], [-1.519, 10.469, -1.445], [0.0, 9.476, -1.156], [-1.519, 3.348, -1.156], [-3.038, 9.476, -1.156], [1.519, 3.348, -1.156], [0.0, 0.476, -0.616], [-4.557, 6.604, -0.616], [1.519, 6.604, -0.616], [-1.519, 6.604, -0.616], [0.0, 9.008, 0.616], [-1.519, 2.88, 0.616], [-3.038, 9.008, 0.616], [1.519, 2.88, 0.616], [0.0, 0.008, 1.156], [-4.557, 6.136, 1.156], [1.519, 6.136, 1.156], [-1.519, 6.136, 1.156], [0.0, 5.143, 1.445], [3.038, 5.143, 1.445], [-3.038, 5.143, 1.445], [-6.076, 5.143, 1.445], [0.0, 3.233, 1.775], [-4.557, 9.361, 1.775], [-3.038, 3.233, 1.775], [-1.519, 9.361, 1.775], [0.0, 1.343, 2.462], [-4.557, 7.471, 2.462], [1.519, 7.471, 2.462], [-1.519, 7.471, 2.462], [0.0, 9.527, 3.178], [-1.519, 3.399, 3.178], [-3.038, 9.527, 3.178], [1.519, 3.399, 3.178], [0.0, 7.636, 3.866], [-1.519, 1.509, 3.866], [-3.038, 7.636, 3.866], [-6.076, 7.636, 3.866], [0.0, 5.727, 4.196], [3.038, 5.727, 4.196], [-3.038, 5.727, 4.196], [-6.076, 5.727, 4.196], [-4.557, 4.734, 4.484], [-1.519, 4.734, 4.484], [-3.038, 10.861, 4.484], [1.519, 4.734, 4.484], [-0.001, 1.874, 5.052], [-4.553, 7.989, 5.074], [1.519, 8.01, 5.043], [-1.521, 7.997, 5.061], [-4.551, 4.258, 6.264], [-1.533, 4.239, 6.255], [-3.04, 10.386, 6.262], [1.527, 4.235, 6.27], [1.513, 7.531, 6.791], [-0.0, 1.416, 6.813], [-1.511, 7.553, 6.83], [-4.551, 7.568, 6.852], [0.0, 6.499, 7.09], [3.033, 6.525, 7.138], [-6.073, 6.541, 7.155], [-3.031, 6.561, 7.245], [-1.517, 10.737, 7.371], [-0.01, 4.571, 7.368], [-3.041, 4.601, 7.386], [3.044, 4.597, 7.393], [-1.534, 8.912, 8.151], [-3.045, 2.714, 8.155], [-0.001, 2.745, 8.157], [-4.527, 8.905, 8.214], [-1.569, 4.726, 8.803], [-4.523, 4.806, 8.825], [-3.032, 10.922, 8.828], [1.5, 4.79, 8.876], [-1.56, 2.893, 9.564], [-0.023, 9.123, 9.607], [-0.129, 7.203, 9.632], [-2.996, 9.129, 9.631], [1.502, 3.014, 9.666], [-5.988, 7.26, 9.783], [3.098, 7.131, 9.784], [1.47, 6.342, 9.846], [-7.499, 6.233, 9.923], [-1.54, 6.143, 9.94], [-4.522, 6.21, 10.012], [-3.002, 7.248, 10.074], [-1.477, 9.48, 10.852], [-0.09, 3.16, 10.862], [-3.154, 2.834, 10.916], [-4.563, 9.36, 10.986], [-1.577, 5.303, 11.557], [1.125, 6.132, 11.615], [-7.054, 5.75, 11.62], [-4.296, 5.452, 11.651], [-1.614, 1.582, 12.644], [-1.029, 3.673, 12.696], [-1.189, 10.545, 12.717], [0.634, 7.93, 12.79], [-4.26, 8.812, 12.947], [-2.797, 6.085, 12.977], [0.358, 0.878, 13.152], [1.874, 5.237, 13.169], [-1.922, 8.316, 13.874], [1.102, 3.078, 13.969], [-3.394, 3.93, 13.955], [-4.998, 6.612, 14.028], [-3.478, 10.913, 14.037], [-0.371, 5.703, 14.069], [2.664, 7.464, 14.102], [-1.141, 7.033, 14.772], [-2.667, 9.624, 14.813], [-4.2, 5.261, 14.823], [0.36, 4.388, 14.89], [-2.655, 2.652, 14.883], [-5.719, 7.905, 14.898], [3.419, 6.13, 14.912], [-0.404, 9.2, 15.705], [-1.908, 4.842, 15.751], [-3.426, 7.454, 15.751], [-6.463, 5.684, 15.767], [1.099, 6.579, 15.784], [2.635, 3.937, 15.813], [-0.378, 2.221, 15.821], [-5.711, 7.892, 16.719], [3.403, 6.145, 16.714], [0.363, 4.386, 16.728], [-2.678, 2.641, 16.692], [-1.158, 7.027, 16.685], [-4.193, 5.259, 16.678], [-2.667, 9.632, 16.687], [1.124, 3.075, 17.617], [2.641, 7.459, 17.599], [-0.4, 5.709, 17.59], [-3.438, 3.953, 17.578], [-1.909, 8.329, 17.581], [-4.948, 6.572, 17.587], [-3.429, 10.949, 17.591], [-1.159, 3.52, 18.496], [0.359, 7.895, 18.49], [-2.675, 6.144, 18.486], [-1.153, 10.516, 18.486], [-4.188, 8.765, 18.494], [0.366, 0.885, 18.502], [1.882, 5.269, 18.504], [1.124, 3.076, 19.409], [2.641, 7.458, 19.401], [-0.399, 5.707, 19.4], [-3.435, 3.954, 19.395], [-1.912, 8.329, 19.398], [-4.949, 6.574, 19.398], [-3.429, 10.953, 19.398], [0.36, 4.392, 20.297], [-2.676, 2.643, 20.298], [-1.157, 7.018, 20.298], [-4.19, 5.264, 20.299], [-2.669, 9.639, 20.296], [-5.709, 7.888, 20.296], [3.404, 6.141, 20.289], [-1.917, 4.832, 21.204], [-0.394, 9.206, 21.205], [-3.432, 7.453, 21.202], [-6.467, 5.701, 21.197], [2.642, 3.95, 21.189], [-0.396, 2.205, 21.192], [1.119, 6.582, 21.198], [0.358, 4.394, 22.103], [-2.673, 2.645, 22.108], [-1.16, 7.018, 22.114], [-4.186, 5.265, 22.119], [-2.67, 9.637, 22.108], [-5.712, 7.884, 22.099], [3.407, 6.143, 22.084], [-0.403, 5.714, 23.002], [-3.424, 3.957, 23.015], [-1.914, 8.324, 23.011], [-4.95, 6.575, 23.003], [-3.43, 10.958, 22.971], [1.119, 3.071, 22.981], [2.648, 7.453, 22.979]]}, "structure_relaxed_in_r2scan": {"lattice_angstrom": [[4.557, 6.128, 0.0], [-7.596, 6.128, 0.0], [-1.597, -0.184, 39.76]], "species": ["Hf", "Hf", "Hf", "Hf", "Hf", "Hf", "Hf", "B", "B", "B", "B", "B", "B", "B", "B", "B", "B", "B", "B", "B", "B", "Hf", "Hf", "Hf", "Hf", "Hf", "Hf", "Hf", "O", "O", "O", "O", "O", "O", "O", "O", "O", "Ga", "Ga", "Ga", "Ga", "O", "O", "Ga", "Ga", "Ga", "O", "Ga", "O", "O", "O", "O", "O", "O", "O", "O", "Ga", "Ga", "Ga", "Ga", "O", "O", "O", "O", "Ga", "Ga", "Ga", "Ga", "O", "O", "O", "O", "O", "O", "O", "O", "Ga", "Ga", "Ga", "Ga", "O", "O", "O", "O", "Ga", "Ga", "Ga", "Ga", "O", "O", "O", "O", "O", "O", "O", "O", "Ga", "Ga", "Ga", "Ga", "O", "O", "O", "O", "Ga", "Ga", "Ga", "Ga", "O", "O", "O", "O", "O", "O", "O", "O", "Ga", "Ga", "Ga", "Ga", "O", "O", "O", "O", "Ga", "Ga", "Ga", "Ga", "O", "O", "O", "O", "O", "O", "O", "O", "Ga", "Ga", "Ga", "Ga", "O", "O", "O", "O", "Ga", "Ga", "Ga", "Ga", "O", "O", "O", "O", "O", "O", "O", "O", "Ga", "Ga", "Ga", "Ga", "O", "O", "O", "O", "Ga", "Ga", "Ga", "Ga", "O", "O", "O", "O", "O", "O", "O", "O", "Ga", "Ga", "O", "Ga", "Ga", "O", "O", "Ga", "Ga", "Ga", "Ga", "O", "O", "O", "O", "O", "O", "O", "O", "O", "O", "Hf", "Hf", "Hf", "Hf", "Hf", "Hf", "Hf", "B", "B", "B", "B", "B", "B", "B", "B", "B", "B", "B", "B", "B", "B", "Hf", "Hf", "Hf", "Hf", "Hf", "Hf", "Hf", "B", "B", "B", "B", "B", "B", "B", "B", "B", "B", "B", "B", "B", "B", "Hf", "Hf", "Hf", "Hf", "Hf", "Hf", "Hf", "B", "B", "B", "B", "B", "B", "B", "B", "B", "B", "B", "B", "B", "B", "Hf", "Hf", "Hf", "Hf", "Hf", "Hf", "Hf", "B", "B", "B", "B", "B", "B", "B", "B", "B", "B", "B", "B", "B", "B"], "cartesian_positions_angstrom": [[3.477, 5.456, -15.792], [-5.625, 7.191, -15.761], [-2.586, 8.938, -15.761], [0.448, 3.711, -15.746], [1.963, 8.078, -15.736], [-4.111, 4.567, -15.73], [-1.077, 6.33, -15.689], [-0.303, 1.494, -14.886], [-1.834, 11.141, -14.89], [-4.885, 9.389, -14.875], [-3.365, 6.752, -14.824], [-1.81, 4.136, -14.808], [1.194, 5.91, -14.809], [-0.32, 8.508, -14.794], [-1.104, 9.83, -14.037], [1.992, 4.611, -14.028], [-1.022, 2.774, -13.995], [-7.146, 6.319, -13.985], [-2.598, 5.465, -13.949], [-4.152, 8.05, -13.96], [0.44, 7.223, -13.875], [-3.359, 10.282, -13.156], [1.213, 2.392, -13.084], [-3.226, 3.34, -12.952], [2.787, 6.723, -12.946], [-4.955, 5.779, -12.829], [-2.074, 7.633, -12.796], [-0.281, 4.988, -12.731], [-1.728, 4.02, -11.61], [1.094, 3.719, -11.581], [-2.655, 9.395, -11.578], [-4.427, 4.196, -11.533], [-2.946, 6.666, -10.908], [-5.945, 6.434, -10.928], [3.067, 6.268, -10.928], [-0.028, 6.13, -10.822], [1.499, 8.368, -9.996], [-1.533, 3.267, -9.991], [0.032, 9.474, -9.95], [1.452, 3.246, -9.885], [-2.964, 9.265, -9.82], [-0.066, 2.235, -9.714], [-4.589, 8.486, -9.7], [0.061, 0.355, -9.71], [1.5, 6.483, -9.642], [-1.477, 6.491, -9.616], [-1.366, 8.407, -9.576], [-4.486, 6.586, -9.637], [-2.989, 10.842, -8.864], [-4.517, 4.772, -8.793], [-1.545, 4.683, -8.794], [1.525, 4.696, -8.786], [3.007, 6.715, -8.163], [-6.072, 6.747, -8.14], [-3.021, 6.769, -8.13], [0.025, 6.704, -8.115], [-3.034, 4.908, -7.395], [-6.062, 4.933, -7.389], [3.034, 4.914, -7.393], [-0.0, 4.894, -7.371], [-3.044, 2.95, -7.17], [-0.001, 2.966, -7.085], [-4.548, 9.112, -7.069], [-1.52, 9.131, -7.039], [-1.523, 1.929, -6.849], [-0.008, 8.074, -6.835], [-6.072, 8.077, -6.82], [-3.031, 8.089, -6.795], [-3.04, 11.38, -6.253], [-4.544, 5.253, -6.238], [1.521, 5.238, -6.236], [-1.525, 5.238, -6.241], [0.001, 7.638, -5.042], [-1.522, 1.513, -5.049], [-3.038, 7.62, -5.024], [-6.074, 7.628, -5.035], [-3.038, 10.878, -4.484], [-4.557, 4.751, -4.484], [1.519, 4.751, -4.484], [-1.519, 4.751, -4.484], [0.0, 3.757, -4.196], [-4.557, 9.885, -4.196], [-3.038, 3.757, -4.196], [-1.519, 9.885, -4.196], [0.0, 1.848, -3.866], [-4.557, 7.976, -3.866], [1.519, 7.976, -3.866], [-1.519, 7.976, -3.866], [-3.038, 12.213, -3.178], [-4.557, 6.085, -3.178], [1.519, 6.085, -3.178], [-1.519, 6.085, -3.178], [0.0, 8.141, -2.462], [-1.519, 2.013, -2.462], [-3.038, 8.141, -2.462], [-6.076, 8.141, -2.462], [0.0, 6.251, -1.775], [3.038, 6.251, -1.775], [-3.038, 6.251, -1.775], [-6.076, 6.251, -1.775], [0.0, 4.341, -1.445], [3.038, 4.341, -1.445], [-3.038, 4.341, -1.445], [-1.519, 10.469, -1.445], [0.0, 9.476, -1.156], [-1.519, 3.348, -1.156], [-3.038, 9.476, -1.156], [1.519, 3.348, -1.156], [0.0, 0.476, -0.616], [-4.557, 6.604, -0.616], [1.519, 6.604, -0.616], [-1.519, 6.604, -0.616], [0.0, 9.008, 0.616], [-1.519, 2.88, 0.616], [-3.038, 9.008, 0.616], [1.519, 2.88, 0.616], [0.0, 0.008, 1.156], [-4.557, 6.136, 1.156], [1.519, 6.136, 1.156], [-1.519, 6.136, 1.156], [0.0, 5.143, 1.445], [3.038, 5.143, 1.445], [-3.038, 5.143, 1.445], [-6.076, 5.143, 1.445], [0.0, 3.233, 1.775], [-4.557, 9.361, 1.775], [-3.038, 3.233, 1.775], [-1.519, 9.361, 1.775], [0.0, 1.343, 2.462], [-4.557, 7.471, 2.462], [1.519, 7.471, 2.462], [-1.519, 7.471, 2.462], [0.0, 9.527, 3.178], [-1.519, 3.399, 3.178], [-3.038, 9.527, 3.178], [1.519, 3.399, 3.178], [0.0, 7.636, 3.866], [-1.519, 1.509, 3.866], [-3.038, 7.636, 3.866], [-6.076, 7.636, 3.866], [0.0, 5.727, 4.196], [3.038, 5.727, 4.196], [-3.038, 5.727, 4.196], [-6.076, 5.727, 4.196], [-4.557, 4.734, 4.484], [-1.519, 4.734, 4.484], [-3.038, 10.861, 4.484], [1.519, 4.734, 4.484], [-0.002, 1.854, 5.032], [-4.555, 7.971, 5.051], [1.518, 7.99, 5.019], [-1.52, 7.976, 5.04], [-4.555, 4.247, 6.241], [-1.53, 4.233, 6.234], [-3.04, 10.377, 6.242], [1.526, 4.231, 6.252], [1.512, 7.513, 6.787], [-0.004, 1.404, 6.816], [-1.512, 7.538, 6.832], [-4.555, 7.555, 6.854], [-0.002, 6.48, 7.032], [3.032, 6.501, 7.071], [-6.076, 6.521, 7.092], [-3.034, 6.536, 7.168], [-1.518, 10.719, 7.381], [-0.01, 4.555, 7.386], [-3.043, 4.578, 7.389], [3.043, 4.578, 7.405], [-1.54, 8.899, 8.121], [-3.045, 2.71, 8.104], [-0.0, 2.734, 8.132], [-4.528, 8.894, 8.18], [-1.563, 4.72, 8.78], [-4.538, 4.798, 8.794], [-3.035, 10.908, 8.806], [1.498, 4.782, 8.853], [-1.587, 2.884, 9.587], [-0.036, 9.108, 9.611], [-0.131, 7.184, 9.59], [-3.01, 9.116, 9.656], [1.49, 3.002, 9.685], [-5.992, 7.244, 9.74], [3.1, 7.11, 9.732], [1.468, 6.337, 9.863], [-7.501, 6.22, 9.925], [-1.54, 6.131, 9.948], [-4.536, 6.189, 10.026], [-3.014, 7.225, 10.015], [-1.487, 9.462, 10.824], [-0.1, 3.138, 10.847], [-3.132, 2.818, 10.837], [-4.569, 9.333, 10.96], [-1.598, 5.285, 11.547], [1.117, 6.105, 11.608], [-7.056, 5.733, 11.606], [-4.282, 5.398, 11.627], [-1.639, 1.568, 12.676], [-1.036, 3.672, 12.704], [-1.166, 10.533, 12.737], [0.599, 7.883, 12.851], [-4.263, 8.805, 12.964], [-2.802, 6.082, 12.992], [0.353, 0.86, 13.153], [1.884, 5.219, 13.18], [-1.894, 8.317, 13.89], [1.092, 3.068, 13.995], [-3.402, 3.926, 13.971], [-4.989, 6.621, 14.03], [-3.467, 10.917, 14.05], [-0.37, 5.696, 14.068], [2.658, 7.46, 14.121], [-1.139, 7.028, 14.817], [-2.657, 9.621, 14.83], [-4.198, 5.258, 14.839], [0.371, 4.393, 14.913], [-2.666, 2.656, 14.918], [-5.714, 7.905, 14.914], [3.42, 6.124, 14.929], [-0.395, 9.201, 15.736], [-1.901, 4.839, 15.766], [-3.424, 7.451, 15.763], [-6.457, 5.686, 15.785], [1.101, 6.576, 15.798], [2.643, 3.931, 15.825], [-0.383, 2.218, 15.834], [-5.713, 7.891, 16.737], [3.405, 6.146, 16.737], [0.374, 4.389, 16.748], [-2.677, 2.644, 16.723], [-1.157, 7.027, 16.71], [-4.187, 5.258, 16.7], [-2.664, 9.624, 16.71], [1.128, 3.077, 17.644], [2.641, 7.458, 17.634], [-0.398, 5.707, 17.621], [-3.433, 3.954, 17.609], [-1.904, 8.331, 17.614], [-4.944, 6.574, 17.615], [-3.421, 10.95, 17.617], [-1.152, 3.518, 18.538], [0.364, 7.892, 18.531], [-2.67, 6.144, 18.526], [-1.148, 10.514, 18.521], [-4.185, 8.763, 18.531], [0.37, 0.886, 18.539], [1.886, 5.267, 18.54], [1.127, 3.075, 19.452], [2.645, 7.457, 19.448], [-0.396, 5.707, 19.449], [-3.432, 3.954, 19.442], [-1.908, 8.329, 19.444], [-4.946, 6.573, 19.445], [-3.425, 10.952, 19.444], [0.363, 4.394, 20.35], [-2.672, 2.644, 20.351], [-1.154, 7.018, 20.352], [-4.187, 5.265, 20.352], [-2.665, 9.639, 20.348], [-5.706, 7.887, 20.348], [3.408, 6.141, 20.342], [-1.912, 4.831, 21.27], [-0.392, 9.204, 21.268], [-3.429, 7.451, 21.265], [-6.466, 5.701, 21.256], [2.647, 3.951, 21.254], [-0.391, 2.202, 21.256], [1.124, 6.583, 21.26], [0.359, 4.394, 22.173], [-2.672, 2.642, 22.178], [-1.158, 7.017, 22.178], [-4.186, 5.265, 22.188], [-2.668, 9.636, 22.176], [-5.708, 7.884, 22.166], [3.41, 6.142, 22.15], [-0.4, 5.72, 23.079], [-3.427, 3.956, 23.09], [-1.909, 8.319, 23.086], [-4.946, 6.572, 23.078], [-3.432, 10.958, 23.049], [1.126, 3.07, 23.055], [2.656, 7.454, 23.056]]}}], "notes_on_the_results": {"notes": ["in cell 1 the two interfaces together hold much more O than the semiconductor's formula gives, as the search could add and remove atoms; a real contact with less O to draw on could have another barrier", "the search could add or remove atoms at the chemical potentials given, as if from a reservoir, and the interface energy includes what that gained; had the two crystals been their only source, with pure elements left over, the same cells would give 3.00 J/m², or less if those elements reacted in turn", "the valence edge is the highest level on the k-mesh, without spin–orbit coupling, so the gap and the hole barrier may be a little over this method's converged values"]}, "run_times": ["structure search with the learned potential PET-MAD, 5 runs (192 to 282 atoms): 654 to 1,619 s each on 16 vCPUs (AMD EPYC, Intel Xeon).", "r²SCAN relaxation (281 atoms): 837 s on 16 vCPUs (Intel Xeon).", "r²SCAN single point (281 atoms): 699 s on 60 vCPUs (AMD EPYC)."]}